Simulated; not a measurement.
{"material": "LaScO₃/K₀.₅Ag₀.₅Ta₀.₅Nb₀.₅O₃ on DyScO₃(001)", "family": "junctions of perovskite oxides", "design": {"substrate": "DyScO3", "face": "001", "first": "LaScO3", "second": "K0.5Ag0.5Ta0.5Nb0.5O3"}, "junction": "LaScO₃/K₀.₅Ag₀.₅Ta₀.₅Nb₀.₅O₃ on DyScO₃(001)", "structure": "perovskite", "substrate": "DyScO₃", "face": "(001)", "method": {"program": "dft", "version": "0.2.0 for most permittivities and relaxations of superlattices", "settings": "PAW at 520 eV. Each layer is relaxed in r²SCAN as a strained bulk crystal. Its band edges are those of a dielectric-dependent hybrid, which is PBE0 with its share of exact exchange set once to the inverse of the layer's electronic permittivity in r²SCAN. r²SCAN adds the shifts from a finer k-mesh and from spin–orbit coupling. The potentials at the atoms of an r²SCAN superlattice line up the two layers, whose middles are held while the interfaces relax, and the barriers are the mean of its two interfaces'."}, "check_against_measurements": {"summary": "The barrier for holes was compared with five measured junctions (Schafranek et al., 2011; Treske et al., 2015; Baniecki et al., 2017; Kim et al., 2019; Hoffmann et al., 2026), which are too few for a verdict. Two of the five are photoemission values that their authors think 0.3 and 0.4 eV too small, and two more junctions were left out since laboratories disagree. Its mean error was 0.58 eV in a value, more than the measured values' mean size of 0.34 eV, and 0.43 eV in a change between two junctions, which beats predicting no change (0.73 eV) only through one of the five. Two barriers calculated as 1.1 eV were measured as 0.16 and 0.30 eV, and one calculated as −0.54 eV as 0.15 eV. HSE06, which hadn't been chosen beforehand, did better on the same five, with 0.37 eV in a value and 0.16 eV in a change. The barrier for electrons did worse than predicting no change, with a mean error of 1.2 eV on six junctions, whose values were derived from valence offsets and gaps, or from tunnelling fits that their authors call underestimates (Kim et al., 2017 and 2019; Cho et al., 2021). Alloys and the gaps are unchecked.", "properties": {"barrier for holes": {"bar": "missed, with too few cases, an error in a change of 0.43 eV, against a bar of 0.35 and 0.73 for predicting no change, and an error in a value of 0.58 eV, against a bar of 0.17", "least_change_taken_as_resolved": "0.75 eV"}}, "failed": {"barrier for electrons": "an error in a change of 0.83 eV, against a bar of 0.13 and 0.27 for predicting no change"}}, "warnings": "An alloy is one small ordered cell, the interfaces are undoped, and the atoms don't vibrate. Whether a layer could be grown, or would relax its strain, separate or take another structure, is untested. Each bulk layer keeps a centre of inversion, so a ferroelectric is calculated unpolarised. The superlattice's free planes can polarise. In five junctions with a titanate, barring their moves in the plane changed the r²SCAN line-up by up to 0.05 eV. Relaxed in the DFT code's r²SCAN, eleven alloys' lattice constants lay from 0.1% below to 0.8% above the interpolated ones, so an alloy's strains can be out by that much. Two B cations in equal amounts are in rock-salt order, whose gap may be far from a random alloy's. The layers share an AO plane at one interface and a BO₂ plane at the other, and the barriers are the mean of the two. Those planes leave no charge even where the cations' valences differ, so any electron gas is left out.", "definitions": "The barrier for electrons is the second layer's conduction edge less the first's, and that for holes is the first's valence edge less the second's. Of the four methods, the last is the result, and the only one that the check against measurements speaks of. The substrate only sets the lattice in the plane. Strain is positive under tension, against a lattice that in an alloy is interpolated linearly between calculated ones.", "barriers_from_the_first_layer_into_the_second_eV": {"r²SCAN": {"electrons": -2.333, "holes": -0.037}, "HSE06": {"electrons": -2.718, "holes": 0.019}, "dielectric-dependent hybrid": {"electrons": -2.772, "holes": -0.219}, "that hybrid with spin–orbit coupling": {"electrons": -2.835, "holes": -0.253}}, "calculated_alignment": "straddling (type I)", "layers": [{"material": "LaScO₃", "is_an_ordered_model_of_an_alloy": false, "strains_along_the_cell_vectors_in_the_plane_percent": [-2.9, -2.9], "principal_strains_in_the_plane_percent": [-2.9, -2.9], "strain_along_the_growth_percent": 2.51, "mean_bonds_A": {"Sc–O": 2.08}, "mean_B_O_B_angles_degrees": {"in the plane": 147.7, "across the plane": 151.8}, "electronic_permittivity_r2scan": 4.66, "share_of_exact_exchange": 0.215, "orbitals_of_the_edges_r2scan": {"valence": {"O 2p": 0.958, "Sc 3p": 0.005, "La 5p": 0.011, "La 5d": 0.019, "La 4f": 0.006}, "conduction": {"O 2p": 0.029, "Sc 3d": 0.633, "La 5d": 0.12, "La 4f": 0.216}}, "gap_eV": {"r²SCAN": 4.498, "HSE06": 5.824, "dielectric-dependent hybrid": 6.212, "that hybrid with spin–orbit coupling": 6.212}, "structure_before_relaxing_A": {"symbols": ["O", "O", "O", "O", "O", "O", "O", "O", "O", "O", "O", "O", "Sc", "Sc", "Sc", "Sc", "La", "La", "La", "La"], "cell": [[5.567, 0.0, 0.0], [0.0, 5.567, 0.0], [0.0, 0.0, 8.25119]], "positions": [[1.252575, 1.530925, -0.206297], [4.036075, 1.252575, 0.206297], [1.530925, 4.314425, -0.206297], [4.314425, 4.036075, 0.206297], [0.278326, 0.0, 2.062798], [2.505174, 2.7835, 2.062798], [1.252575, 1.530925, 4.331892], [4.036075, 1.252575, 3.919298], [1.530925, 4.314425, 4.331892], [4.314425, 4.036075, 3.919298], [-0.278326, 0.0, 6.188393], [3.061826, 2.7835, 6.188393], [0.0, 0.0, 0.0], [2.7835, 2.7835, 0.0], [0.0, 0.0, 4.125595], [2.7835, 2.7835, 4.125595], [2.7835, 0.0, 2.062798], [0.0, 2.7835, 2.062798], [2.7835, 0.0, 6.188393], [0.0, 2.7835, 6.188393]]}, "structure_after_relaxing_A": {"symbols": ["O", "O", "O", "O", "O", "O", "O", "O", "O", "O", "O", "O", "Sc", "Sc", "Sc", "Sc", "La", "La", "La", "La"], "cell": [[5.567, 0.0, 0.0], [0.0, 5.567, 0.0], [0.0, 0.0, 8.310597]], "positions": [[1.124443, 1.661438, 7.885599], [3.907943, 1.122062, 0.424998], [1.659057, 4.444938, 7.885599], [4.442557, 3.905562, 0.424998], [0.506099, 0.13057, 2.077649], [2.277401, 2.91407, 2.077649], [1.124443, 1.661438, 4.580296], [3.907943, 1.122062, 3.730301], [1.659057, 4.444938, 4.580296], [4.442557, 3.905562, 3.730301], [5.060901, -0.13057, 6.232948], [3.289599, 2.65293, 6.232948], [0.0, -0.0, 0.0], [2.7835, 2.7835, 0.0], [-0.0, -0.0, 4.155298], [2.7835, 2.7835, 4.155298], [2.846686, -0.208468, 2.077649], [-0.063186, 2.575032, 2.077649], [2.720314, 0.208468, 6.232948], [0.063186, 2.991968, 6.232948]]}}, {"material": "K₀.₅Ag₀.₅Ta₀.₅Nb₀.₅O₃", "is_an_ordered_model_of_an_alloy": true, "strains_along_the_cell_vectors_in_the_plane_percent": [-0.61, -0.61], "principal_strains_in_the_plane_percent": [-0.61, -0.61], "strain_along_the_growth_percent": 0.63, "mean_bonds_A": {"Ta–O": 1.982, "Nb–O": 1.984}, "mean_B_O_B_angles_degrees": {"in the plane": 170.9, "across the plane": 171.5}, "electronic_permittivity_r2scan": 5.76, "share_of_exact_exchange": 0.174, "orbitals_of_the_edges_r2scan": {"valence": {"O 2p": 0.484, "Ag 4d": 0.515}, "conduction": {"Ta 5d": 0.423, "Nb 4d": 0.57}}, "gap_eV": {"r²SCAN": 2.129, "HSE06": 3.125, "dielectric-dependent hybrid": 3.22, "that hybrid with spin–orbit coupling": 3.124}, "structure_before_relaxing_A": {"symbols": ["O", "O", "O", "O", "O", "O", "O", "O", "O", "O", "O", "O", "Ta", "Nb", "Nb", "Ta", "K", "Ag", "K", "Ag"], "cell": [[5.567, 0.0, 0.0], [0.0, 5.567, 0.0], [0.0, 0.0, 7.949991]], "positions": [[1.252575, 1.530925, -0.19875], [4.036075, 1.252575, 0.19875], [1.530925, 4.314425, -0.19875], [4.314425, 4.036075, 0.19875], [0.27835, 0.0, 1.987498], [2.50515, 2.7835, 1.987498], [1.252575, 1.530925, 4.173745], [4.036075, 1.252575, 3.776245], [1.530925, 4.314425, 4.173745], [4.314425, 4.036075, 3.776245], [-0.27835, 0.0, 5.962493], [3.06185, 2.7835, 5.962493], [0.0, 0.0, 0.0], [2.7835, 2.7835, 0.0], [0.0, 0.0, 3.974995], [2.7835, 2.7835, 3.974995], [2.7835, 0.0, 1.987498], [0.0, 2.7835, 1.987498], [2.7835, 0.0, 5.962493], [0.0, 2.7835, 5.962493]]}, "structure_after_relaxing_A": {"symbols": ["O", "O", "O", "O", "O", "O", "O", "O", "O", "O", "O", "O", "Ta", "Nb", "Nb", "Ta", "K", "Ag", "K", "Ag"], "cell": [[5.567, 0.0, 0.0], [0.0, 5.567, 0.0], [-0.000461, -0.000442, 7.97111]], "positions": [[1.307511, 1.474288, 7.820406], [4.089362, 1.306412, 0.000408], [1.477178, 4.260146, 7.970702], [4.259028, 4.09227, 0.150705], [0.079922, 0.123996, 1.989821], [2.657999, 2.704333, 1.995742], [1.3084, 1.475441, 4.136247], [4.089542, 1.305525, 3.984407], [1.476997, 4.261033, 3.986704], [4.258139, 4.091117, 3.834863], [5.486617, -0.124438, 5.98129], [2.908541, 2.862225, 5.975368], [-0.0, 0.0, 0.0], [2.7835, 2.7835, 0.0], [-0.00023, -0.000221, 3.985555], [2.78327, 2.783279, 3.985555], [2.795706, -0.012584, 1.992765], [0.007642, 2.775643, 1.992811], [2.770834, 0.012142, 5.978346], [-0.008103, 2.790915, 5.978299]]}}], "superlattice": {"thicknesses_A": {"K₀.₅Ag₀.₅Ta₀.₅Nb₀.₅O₃": 21.9, "LaScO₃": 27.0}, "atoms_held": [1, 3, 6, 8, 11, 14, 17, 20, 23, 26, 29, 31, 34, 36, 39, 42, 45, 48, 51, 53, 56, 59, 63, 66, 70, 73, 76, 79, 82, 85, 89, 92, 95, 98, 102, 105, 108, 111, 115, 118], "structure_before_relaxing_A": {"symbols": ["O", "O", "O", "O", "O", "O", "O", "O", "O", "O", "O", "O", "O", "O", "O", "O", "O", "O", "O", "O", "O", "O", "O", "O", "O", "O", "O", "O", "O", "O", "O", "O", "O", "Ta", "Ta", "Ta", "Nb", "Nb", "Nb", "Nb", "Nb", "Ta", "Ta", "Ta", "K", "K", "K", "Ag", "Ag", "Ag", "K", "K", "Ag", "Ag", "Ag", "O", "O", "O", "O", "O", "O", "O", "O", "O", "O", "O", "O", "O", "O", "O", "O", "O", "O", "O", "O", "O", "O", "O", "O", "O", "O", "O", "O", "O", "O", "O", "O", "O", "O", "O", "O", "O", "O", "O", "Sc", "Sc", "Sc", "Sc", "Sc", "Sc", "Sc", "Sc", "Sc", "Sc", "Sc", "Sc", "Sc", "La", "La", "La", "La", "La", "La", "La", "La", "La", "La", "La", "La", "La"], "cell": [[5.567, 0.0, 0.0], [0.0, 5.567, 0.0], [-0.001268, -0.001216, 48.929993]], "positions": [[1.306704, 1.473514, 48.779289], [1.307511, 1.474288, 7.820406], [1.30705, 1.473846, 15.791516], [4.088901, 1.30597, 7.971518], [4.08844, 1.305528, 15.942628], [1.476371, 4.259372, 48.929585], [1.477178, 4.260146, 7.970702], [1.476717, 4.259704, 15.941812], [4.258567, 4.091828, 8.121815], [4.258106, 4.091386, 16.092925], [0.079922, 0.123996, 1.989821], [0.079461, 0.123554, 9.960931], [0.079, 0.123112, 17.932041], [2.657999, 2.704333, 1.995742], [2.657538, 2.703891, 9.966852], [2.657077, 2.703449, 17.937962], [1.3084, 1.475441, 4.136247], [1.307939, 1.474999, 12.107357], [1.307478, 1.474557, 20.078467], [4.089542, 1.305525, 3.984407], [4.089081, 1.305083, 11.955517], [4.08862, 1.304641, 19.926627], [1.476997, 4.261033, 3.986704], [1.476536, 4.260591, 11.957814], [1.476075, 4.260149, 19.928924], [4.258139, 4.091117, 3.834863], [4.257678, 4.090675, 11.805973], [4.257217, 4.090233, 19.777083], [5.486617, 5.442562, 5.98129], [5.486156, 5.44212, 13.9524], [2.908541, 2.862225, 5.975368], [2.90808, 2.861783, 13.946478], [2.907619, 2.861341, 21.917588], [-0.0, -0.0, -0.0], [5.566539, 5.566558, 7.97111], [5.566078, 5.566116, 15.94222], [2.783039, 2.783058, 7.97111], [2.782578, 2.782616, 15.94222], [5.56677, 5.566779, 3.985555], [5.566309, 5.566337, 11.956665], [5.565848, 5.565895, 19.927775], [2.78327, 2.783279, 3.985555], [2.782809, 2.782837, 11.956665], [2.782348, 2.782395, 19.927775], [2.795706, 5.554416, 1.992765], [2.795245, 5.553974, 9.963875], [2.794784, 5.553532, 17.934985], [0.007642, 2.775643, 1.992811], [0.007181, 2.775201, 9.963921], [0.00672, 2.774759, 17.935031], [2.770834, 0.012142, 5.978346], [2.770373, 0.0117, 13.949456], [5.558897, 2.790915, 5.978299], [5.558436, 2.790473, 13.949409], [5.557975, 2.790031, 21.920519], [1.123175, 1.660223, 23.573204], [1.123175, 1.660223, 31.883801], [1.123175, 1.660223, 40.194398], [3.906675, 1.120846, 24.4232], [3.906675, 1.120846, 32.733797], [3.906675, 1.120846, 41.044394], [3.907943, 1.122062, 0.424998], [1.657789, 4.443722, 23.573204], [1.657789, 4.443722, 31.883801], [1.657789, 4.443722, 40.194398], [4.441289, 3.904347, 24.4232], [4.441289, 3.904347, 32.733797], [4.441289, 3.904347, 41.044394], [4.442557, 3.905562, 0.424998], [0.504831, 0.129355, 26.075851], [0.504831, 0.129355, 34.386448], [0.504831, 0.129355, 42.697045], [2.276133, 2.912855, 26.075851], [2.276133, 2.912855, 34.386448], [2.276133, 2.912855, 42.697045], [1.123175, 1.660223, 28.578498], [1.123175, 1.660223, 36.889095], [1.123175, 1.660222, 45.199692], [3.906675, 1.120846, 27.728503], [3.906675, 1.120846, 36.0391], [3.906675, 1.120846, 44.349697], [1.657789, 4.443722, 28.578498], [1.657789, 4.443722, 36.889095], [1.657789, 4.443722, 45.199692], [4.441289, 3.904347, 27.728503], [4.441289, 3.904347, 36.0391], [4.441289, 3.904347, 44.349697], [5.059633, 5.435215, 21.920553], [5.059633, 5.435215, 30.23115], [5.059633, 5.435215, 38.541747], [5.059633, 5.435215, 46.852344], [3.288331, 2.651714, 30.23115], [3.288331, 2.651714, 38.541747], [3.288331, 2.651714, 46.852344], [5.565732, 5.565784, 23.998202], [5.565732, 5.565784, 32.308799], [5.565732, 5.565784, 40.619396], [2.782232, 2.782285, 23.998202], [2.782232, 2.782285, 32.308799], [2.782232, 2.782285, 40.619396], [2.7835, 2.7835, 0.0], [5.565732, 5.565784, 28.1535], [5.565732, 5.565784, 36.464097], [5.565732, 5.565784, 44.774694], [2.782232, 2.782285, 28.1535], [2.782232, 2.782285, 36.464097], [2.782232, 2.782285, 44.774694], [2.845418, 5.357317, 26.075851], [2.845418, 5.357317, 34.386448], [2.845418, 5.357317, 42.697045], [5.502546, 2.573817, 26.075851], [5.502546, 2.573817, 34.386448], [5.502546, 2.573817, 42.697045], [2.719046, 0.207253, 21.920553], [2.719046, 0.207253, 30.23115], [2.719046, 0.207253, 38.541747], [2.719046, 0.207252, 46.852344], [0.061918, 2.990752, 30.23115], [0.061918, 2.990752, 38.541747], [0.061918, 2.990753, 46.852344]]}, "structure_after_relaxing_A": {"symbols": ["O", "O", "O", "O", "O", "O", "O", "O", "O", "O", "O", "O", "O", "O", "O", "O", "O", "O", "O", "O", "O", "O", "O", "O", "O", "O", "O", "O", "O", "O", "O", "O", "O", "Ta", "Ta", "Ta", "Nb", "Nb", "Nb", "Nb", "Nb", "Ta", "Ta", "Ta", "K", "K", "K", "Ag", "Ag", "Ag", "K", "K", "Ag", "Ag", "Ag", "O", "O", "O", "O", "O", "O", "O", "O", "O", "O", "O", "O", "O", "O", "O", "O", "O", "O", "O", "O", "O", "O", "O", "O", "O", "O", "O", "O", "O", "O", "O", "O", "O", "O", "O", "O", "O", "O", "O", "Sc", "Sc", "Sc", "Sc", "Sc", "Sc", "Sc", "Sc", "Sc", "Sc", "Sc", "Sc", "Sc", "La", "La", "La", "La", "La", "La", "La", "La", "La", "La", "La", "La", "La"], "cell": [[5.567, 0.0, 0.0], [0.0, 5.567, 0.0], [-0.001268, -0.001216, 48.929993]], "positions": [[1.226684, 1.473504, 48.425206], [1.307511, 1.474288, 7.820406], [1.291587, 1.488061, 15.751863], [4.088901, 1.30597, 7.971518], [4.084439, 1.321057, 15.965484], [1.544145, 4.37965, 48.474908], [1.477178, 4.260146, 7.970702], [1.471697, 4.270047, 15.93226], [4.258567, 4.091828, 8.121815], [4.236734, 4.11093, 16.108394], [0.190201, 0.175777, 1.951531], [0.079461, 0.123554, 9.960931], [0.131558, 0.158243, 17.932535], [2.495911, 2.720493, 2.052812], [2.657538, 2.703891, 9.966852], [2.555402, 2.69044, 17.941646], [1.255574, 1.524339, 4.215556], [1.307939, 1.474999, 12.107357], [1.320509, 1.459932, 20.222437], [4.065928, 1.29857, 3.93291], [4.089081, 1.305083, 11.955517], [3.989516, 1.156985, 19.911164], [1.493721, 4.321437, 4.023198], [1.476536, 4.260591, 11.957814], [1.648482, 4.368372, 20.097583], [4.266969, 4.106692, 3.798911], [4.257678, 4.090675, 11.805973], [4.40198, 3.951835, 19.58581], [5.460886, 5.439914, 5.98239], [5.486156, 5.44212, 13.9524], [2.922436, 2.869707, 5.988255], [2.90808, 2.861783, 13.946478], [3.148521, 2.841114, 21.843803], [-0.009888, 0.014263, 0.045393], [5.566539, 5.566558, 7.97111], [5.585194, 5.542807, 15.942593], [2.783039, 2.783058, 7.97111], [2.79199, 2.758226, 15.93561], [5.621147, 5.546438, 4.032354], [5.566309, 5.566337, 11.956665], [5.546179, 5.611005, 19.943656], [2.816536, 2.752971, 3.949131], [2.782809, 2.782837, 11.956665], [2.83476, 2.859221, 19.922722], [2.833935, 5.512897, 1.977993], [2.795245, 5.553974, 9.963875], [2.796124, 5.548439, 17.90363], [0.027116, 2.766259, 1.970992], [0.007181, 2.775201, 9.963921], [0.057142, 2.751695, 17.902346], [2.784667, 0.014328, 5.98778], [2.770373, 0.0117, 13.949456], [5.540819, 2.783424, 5.986141], [5.558436, 2.790473, 13.949409], [5.531513, 2.875322, 22.181392], [1.199702, 1.600865, 23.551442], [1.123175, 1.660223, 31.883801], [1.120955, 1.660489, 40.194622], [3.915274, 1.103975, 24.266883], [3.906675, 1.120846, 32.733797], [3.904405, 1.115737, 41.043143], [4.013049, 1.119356, -0.071587], [1.800656, 4.556265, 23.797032], [1.657789, 4.443722, 31.883801], [1.660403, 4.444845, 40.200694], [4.41273, 3.94677, 24.541976], [4.441289, 3.904347, 32.733797], [4.444508, 3.899985, 41.042985], [4.509081, 3.934223, 0.159339], [0.486187, 0.151933, 26.075257], [0.504831, 0.129355, 34.386448], [0.491643, 0.129934, 42.686629], [2.294802, 2.853817, 26.075595], [2.276133, 2.912855, 34.386448], [2.286076, 2.897719, 42.681796], [1.13447, 1.655605, 28.590884], [1.123175, 1.660223, 36.889095], [1.099484, 1.665284, 45.170124], [3.919667, 1.12301, 27.738815], [3.906675, 1.120846, 36.0391], [3.879457, 1.079161, 44.406448], [1.668407, 4.443825, 28.55853], [1.657789, 4.443722, 36.889095], [1.688443, 4.466894, 45.103157], [4.454399, 3.898389, 27.737409], [4.441289, 3.904347, 36.0391], [4.464611, 3.870889, 44.366332], [5.241572, 5.32347, 21.83994], [5.063902, 5.43268, 30.232925], [5.059633, 5.435215, 38.541747], [5.158221, 5.403658, 46.849172], [3.290696, 2.652205, 30.235276], [3.288331, 2.651714, 38.541747], [3.214063, 2.73652, 46.811118], [5.604204, 5.517827, 24.01253], [5.565732, 5.565784, 32.308799], [5.561954, 5.564728, 40.609699], [2.775769, 2.800503, 24.006827], [2.782232, 2.782285, 32.308799], [2.785568, 2.778938, 40.611702], [2.802282, 2.796491, 0.014256], [5.570016, 5.566222, 28.15476], [5.565732, 5.565784, 36.464097], [5.581708, 5.547459, 44.747197], [2.792605, 2.778382, 28.153059], [2.782232, 2.782285, 36.464097], [2.76764, 2.77671, 44.759639], [2.857422, 5.363937, 26.056309], [2.845418, 5.357317, 34.386448], [2.839396, 5.348871, 42.695454], [5.516847, 2.573229, 26.084145], [5.502546, 2.573817, 34.386448], [5.510074, 2.569871, 42.688414], [2.731633, 0.206751, 22.09461], [2.720711, 0.205418, 30.22408], [2.719046, 0.207253, 38.541747], [2.751733, 0.178357, 46.79175], [0.063071, 2.988989, 30.227548], [0.061918, 2.990752, 38.541747], [0.008735, 2.938968, 46.844357]]}}, "run_times": ["r²SCAN relaxation of a strained layer in the DFT code, 4 runs (20 atoms): 46 to 106 s each on 16 vCPUs (AMD EPYC, Intel Xeon).", "r²SCAN bands and permittivity of a strained layer in the DFT code, 2 runs (20 atoms): 102 to 155 s each on 16 vCPUs (Intel Xeon).", "r²SCAN, HSE06, dielectric-dependent hybrid and spin–orbit levels of a strained layer in the DFT code, 2 runs (20 atoms): 160 to 322 s each on 16 vCPUs (AMD EPYC, Intel Xeon).", "r²SCAN relaxation of the superlattice (120 atoms): 275 s on 16 vCPUs (AMD EPYC)."]}